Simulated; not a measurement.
{"formula": "Al6Ge5", "space_group": "R-3c", "property": "point defect", "of": {"defect": "Sb on Ge's site", "site": ["Ge", "12c", 0, 0, 0.1435]}, "method": {"name": "HSE06 supercell at one k-point, with the atoms held where r²SCAN left them after a search in PBEsol, and corrected for its size", "program": "VASP 6.6.1, with our DFT code for the band gap and the permittivities, and pydefect 0.10.1 for the correction", "known_error": "Twenty donors' levels were 0.13 eV from measured ones on average, but the eight deeper than 0.1 eV were 0.3 off and the worst 1.2."}, "notes": ["Charges from +1 to −1 were calculated, in a supercell of 66 atoms whose images lie 11.5 Å apart. There, at one mean-value k-point, away from Γ, VASP relaxed nine defect structures with PBEsol, and then, with r²SCAN, the best at each charge that the defect held. A relaxation stops, often at its first step in the second functional, once it is predicted to gain under 4 meV more in the first or 8 meV in the second, and that gain is counted. One that runs out of steps may have up to 50 meV left. The size correction (after Kumagai and Oba) uses a static permittivity of 32 to 49 by axis. Of two sites it is on the one that is lowest at a charge of +1, by 0.28 eV in PBEsol. Its other charges were started only there, and on another site its levels may differ.", "Only the nearest neighbours are listed, so longer bonds may be left out.", "A shallow level's depth isn't the hybrid's own, since the model takes its mass and permittivity from the study in r²SCAN."], "caution": "Some of these results are doubtful; see the notes after them.", "values": {"host_band_gap_eV": 0.83, "stable_charges": [1, 0], "transition_levels": [{"charges": "+1/0", "above_valence_band_eV": 0.83, "below_conduction_band_eV": 0.0, "kind": "shallow donor"}]}, "structure": {"cell": {"a": 11.456, "c": 11.665}, "sites": [["Al", "36f", 0.0763, 0.2388, 0.4091], ["Ge", "12c", 0, 0, 0.1435], ["Ge", "18e", 0.3498, 0, 0.25]], "relaxed_in": "r²SCAN", "starting_structure": "a calculated one from the Materials Project"}, "ground_state": {"method": "r²SCAN", "program": "our DFT code", "energy_above_hull_meV_per_atom": 47, "magnetic_order": "none"}, "notes_on_the_results": {"notes": ["VASP then ran HSE06 on two of the defect's structures and on the perfect cell, with the atoms held. Those are the states that were stable in r²SCAN or might become so, and the hybrid hasn't tested any other charge. The valence-band top is the perfect cell's highest level, moved by r²SCAN's step from its k-point to the true top, and the gap of 0.8 eV is HSE06's by our DFT code.", "As the Fermi level rises through the gap, the defect's charge goes from +1 to 0. (+1/0) is shallow: no deeper state of its electron was found, and a hydrogen-like model with a calculated band mass of 0.24 free-electron masses binds it by under 0.01 eV. No negative state was found to be stable in the gap.", "Counting from the valence-band top, the study from r²SCAN's energies, in the same gap, has (+1/0) shallow, under 0.01 eV from the conduction-band bottom by a hydrogen-like model.", "At a charge of +1, it has 3 Al at 2.67 Å and 1 Ge at 2.68 Å, where Ge had 1 Ge at 2.48 Å and 3 Al at 2.50 Å.", "In HSE06 some of the charge is in a band at a charge of 0, so that state is left out.", "At a charge of −1 the extra electrons spread widely from each of the search's usual starting structures that settled in PBEsol, whose conduction band lies too low. So four distorted starting structures were relaxed again at a k-point where that band lies 0.37 eV higher. None gave a settled structure with those electrons localised in the gap. A DX centre isn't ruled out.", "These further numbers aren't settled. A state at a charge of 0 isn't counted, since some of the charge is in a band. If it is counted, then by HSE06's own states, at +1 and 0, (+1/0) lies 0.16 eV inside the conduction band. The energy of so spread an electron depends on the cell. At its one k-point, the perfect crystal's lowest empty level lies 0.35 eV above the conduction-band bottom, and the electron gains up to 0.10 eV by exchange with itself.", "The remaining notes are on the crystal's structure and ground state.", "At its size, the gap in r²SCAN is typically 20 to 40% too narrow, by our tests, and can be under half the real one."]}, "run_times": {"this_property": ["Our DFT code, r²SCAN single point (22 atoms, 3×3×3 k-mesh): 7 s on 4 vCPUs (AMD EPYC).", "Our DFT code, HSE06 single point with band energies (22 atoms, 54 k-points, bands at 6 k-points): 5.0 min on 16 vCPUs (AMD EPYC).", "Our DFT code, r²SCAN single point with band energies (22 atoms, 54 k-points, bands at 4 k-points): 11 s on 4 vCPUs (AMD EPYC).", "Our DFT code, r²SCAN DFPT Γ-point phonons, permittivity and Born charges with their ground state (22 atoms, 54 k-points, 250-point k-mesh for the density and further k-points of its own for the field's response): 2.5 min on 16 vCPUs (AMD EPYC).", "pydefect, finite-size charge corrections, 9 runs: 2 to 3 s each on 4 vCPUs, summing to 20 s.", "Its runs, timed or not, include those on the perfect crystal, and the semilocal search for the defect's structures."]}}